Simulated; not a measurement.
{"formula": "CaBi2TiO6", "space_group": "R3", "property": "spontaneous polarisation and its reversal", "method": {"name": "r²SCAN, by the Berry phase along a path from a relaxed non-polar structure, at 0 K", "program": "The DFT code, with our own scripts for that structure, the path, the branch and the barrier", "known_error": "In our tests on 22 ferroelectric phases, the polarisation at 0 K was typically 28% from the one measured at finite temperature and usually too high, by half or more in all five with barriers under 5 meV per atom. At worst it was 6.6 times the measured one in SrBi₂Ta₂O₉ and 3.5 times in Sn₂P₂S₆, or 1.9 and 2.3 times other published values, which we took up only after seeing those misses. No measurement tests the barrier or the field."}, "notes": ["The polarisation is the change from the reference, a non-polar structure halfway to the reversed crystal, on the one branch that the Berry phase follows over 7 points of a path from there to the crystal, which are interpolated and not relaxed. It is the charge that this route carries, and one that moves other atoms, or turns whole molecules, can give another size or the opposite sign.", "The reference was relaxed with its symmetry held, and is given with its own axes, origin and order of sites.", "The shifts of the crystal's sites run from the reference to the crystal, and are measured from the mean of the O atoms.", "The ideal field comes from the path's steepest slope of the energy against the polarisation, with the whole crystal turning over at once. Real crystals switch at far lower fields, by moving the walls between domains, if they don't break down first.", "Of three far references that were found, DFT was given only the two that a learned potential, PET-OMat, chose after relaxing each itself. No value here is the potential's.", "References were sought only in the crystal's primitive cell. An antipolar order that needs a larger cell wasn't tried, and could lie far lower, even below the crystal.", "Where a cation has a lone pair, as Pb, Bi and Sn can, r²SCAN can greatly overstate the polar distortion, as it did in PbTiO₃ and Sn₂P₂S₆.", "The values leave out spin–orbit coupling.", "The remaining notes are on the crystal's structure and ground state.", "With spin–orbit coupling a gap in r²SCAN is usually too narrow, so it needn't be nearer the real one than the gap without."], "caution": "Some of these results are doubtful; see the notes after them.", "structure": {"cell": {"a": 5.793, "c": 14.543}, "sites": [["Ca", "3a", 0, 0, 0], ["Bi", "3a", 0, 0, 0.2214], ["Bi", "3a", 0, 0, 0.7144], ["Ti", "3a", 0, 0, 0.5031], ["O", "9b", 0.031, 0.7545, 0.6047], ["O", "9b", 0.0951, 0.3396, 0.1125]], "relaxed_in": "r²SCAN", "starting_structure": "a calculated one from the Alexandria database"}, "values": {"spontaneous_polarisation_μC_per_cm2": 109, "switching_barrier_upper_bound_meV_per_atom": 90.8, "polar_well_depth_upper_bound_meV_per_atom": 7.6, "ideal_switching_field_upper_bound_MV_per_cm": 38.2, "its_components_along_the_axes_μC_per_cm2": {"c": -109}, "quanta_between_branches_μC_per_cm2": {"c": 165}, "shifts_along_the_polarisation_Å": {"Ca": 0.37, "Bi1": 1.24, "Bi2": 0.42, "Ti": 0.32, "O1": 0.18, "O2": -0.18}, "reference_band_gap_eV": 3.02, "reference_energy_above_the_crystal_meV_per_atom": 7.6, "reference_structure": {"space_group": "R-3", "cell": {"a": 5.978, "c": 13.534}, "sites": [["Ca", "3a", 0, 0, 0], ["Bi", "6c", 0, 0, 0.2816], ["Ti", "3b", 0, 0, 0.5], ["O", "18f", 0.0396, 0.2754, 0.5915]]}}, "ground_state": {"method": "r²SCAN", "program": "dft", "energy_above_hull_meV_per_atom": 64, "magnetic_order": "none"}, "notes_on_the_results": {"notes": ["The path has a hump, 44% of the way from the crystal to the reference. It may be far smaller or absent on a better path, and another route could be easier. Without the hump, the barrier would be the reference's own height.", "The path has a gap at every point that was calculated.", "Another reference, in space group R-3m, lies 136 meV per atom above the crystal. Its unrelaxed path's barrier is 276 meV per atom. It gives the same polarisation.", "Another reference, in space group R32, lies 287 meV per atom above the crystal. Its unrelaxed path's barrier is 287 meV per atom. By that route the polarisation would be 56.3 μC/cm² along +c, since other atoms end in other places, and so more or less charge is carried across the crystal.", "The search went on to far references, which take a large shear, or a shift of over 1.2 Å for some atom or 0.56 Å as a root mean square. Their paths' values are printed only for comparison, since a real crystal may well not switch by so long a route.", "A far one, in space group C2/m, lies 317 meV per atom above the crystal. Its unrelaxed path's barrier is 409 meV per atom, and it carries 56.3 μC/cm².", "A far one, in space group P-1, lies 360 meV per atom above the crystal. Its unrelaxed path's barrier is 612 meV per atom, and it carries 26.4 μC/cm².", "The remaining notes are on the crystal's structure and ground state.", "Without spin–orbit coupling, a wide gap in r²SCAN of an oxide of Bi is typically within about 10% of the measured edge of absorption."]}, "run_times": {"this_property": ["r²SCAN relaxation, 5 runs (10 atoms): from 7 s (4×4×4 k-mesh, 2 steps) to 34 s (4×4×4 k-mesh, 10 steps) on 4 vCPUs (Intel Xeon), summing to 99 s.", "r²SCAN relaxation, 6 runs (10 atoms): from 6 s (7×7×7 k-mesh, 2 steps) to 35 s (294 k-points, 2 steps) on 16 vCPUs, summing to 81 s.", "r²SCAN single point, 2 runs (10 atoms): 19 s (7×7×7 k-mesh) and 21 s (320 k-points) on 4 vCPUs (Intel Xeon).", "r²SCAN single point (10 atoms, 336 k-points): 10 s on 16 vCPUs (AMD EPYC).", "r²SCAN single point with band energies, 9 runs (10 atoms): from 10 s (4×4×4 k-mesh, bands at 19 k-points) to 37 s (162 k-points, bands at 101 k-points) on 4 vCPUs (Intel Xeon), summing to 3.4 min.", "r²SCAN single point with band energies, 2 runs (10 atoms): 14 s (4×4×4 k-mesh, bands at 247 k-points) and 16 s (180 k-points, bands at 466 k-points) on 16 vCPUs (AMD EPYC).", "r²SCAN single point with Berry-phase polarisation, 25 runs (10 atoms): from 8 s (5×5×5 k-mesh) to 51 s (8×8×8 k-mesh) on 4 vCPUs (Intel Xeon), summing to 6.8 min.", "r²SCAN single point with Berry-phase polarisation, 19 runs (10 atoms, 8×8×8 k-mesh): 15 to 25 s each on 16 vCPUs, summing to 6.5 min.", "The learned potential PET-OMat, screening of polarisation-switching paths (10 atoms, 3 paths): 19 s on 4 vCPUs (AMD EPYC).", "Together these used 3.1 vCPU-hours."]}}